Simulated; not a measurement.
{"formula": "CaSe2", "space_group": "C2/c", "property": "spin–orbit splittings at the band edges", "method": {"name": "r²SCAN with spin–orbit coupling", "program": "dft", "known_error": "In our tests on 11 semiconductors with no atom heavier than tellurium, r²SCAN's split-off energies were typically 5% under the measured ones (in Carrier and Wei, arXiv:cond-mat/0403409), while its gaps are usually too narrow, and its spin splittings have had only one test against measurement (Sakano et al., arXiv:1205.3005)."}, "notes": ["The bands, and so the gap, were made self-consistent with spin–orbit coupling, with no atom moved.", "The crystal has an inversion, which with time reversal keeps every level twofold, so no band's spins are split.", "Coordinates of k are in the reciprocal axes of the conventional cell."], "caution": "The crystal's structure or ground state is in some doubt; see the notes after the results.", "structure": {"cell": {"a": 9.398, "b": 4.515, "c": 8.365, "beta": 120.62}, "sites": [["Ca", "4e", 0, 0.1252, 0.25], ["Se", "8f", 0.1555, 0.3816, 0.0343]], "relaxed_in": "r²SCAN+rVV10", "starting_structure": "a calculated one from the Alexandria database"}, "values": {"r²SCAN_gap_without_the_coupling_eV": 0.67, "r²SCAN_gap_with_the_coupling_eV": 0.65, "valence_top_at": "Γ", "conduction_bottom_at": "zone-boundary point k = (1, 0, 0)", "valence_spin_splitting_meV": 0, "valence_spin_splitting_coefficient_α_eV_Å": 0, "conduction_spin_splitting_meV": 0, "conduction_spin_splitting_coefficient_α_eV_Å": 0}, "ground_state": {"method": "r²SCAN+rVV10", "program": "dft", "energy_above_hull_meV_per_atom": 97, "magnetic_order": "none"}, "notes_on_the_results": {"notes": ["Without the coupling, neither edge is a threefold level that lies clear of the other bands, so no split-off energy is given.", "The remaining notes are on the crystal's structure and ground state.", "At its size, the gap in r²SCAN+rVV10 is typically 20 to 40% too narrow, by our tests, and can be under half the real one."]}, "run_times": {"this_property": ["r²SCAN single point, 2 runs (6 atoms): 4 s (60 k-points) and 10 s (240 k-points) on 4 vCPUs (AMD EPYC).", "r²SCAN single point with band energies (6 atoms, 192 k-points, bands at 216 k-points): 7 s on 16 vCPUs (AMD EPYC).", "r²SCAN single point with band energies, 3 runs (6 atoms, 192 k-points): from 9 s (bands at 15 k-points) to 11 s (bands at 58 k-points) on 4 vCPUs (AMD EPYC), summing to 30 s.", "r²SCAN+SOC single point with band energies (6 atoms, 96 k-points, with a search for the band edges over many further k-points): 10 s on 16 vCPUs (AMD EPYC).", "Together these used 7.5 vCPU-minutes."]}}